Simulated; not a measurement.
{"material": "TiIr on GaN(0001)", "family": "contacts to nitride semiconductors", "design": {"semiconductor": "GaN", "face": "(0001)", "contact": "TiIr"}, "name": "TiIr on GaN(0001)", "semiconductor": "GaN", "semiconductor_face": "(0001)", "contact": "TiIr", "contact_structure": "relaxed from COD 1523519", "contact_space_group": "P4/mmm", "spin": "none, so any magnetic order is left out", "terminating_element": null, "segregated_element": null, "method": "Periodic cells of alternating semiconductor and contact, each with two interfaces and its own orientation of the contact, which takes the strain. The learned potential PET-MAD chose each cell's endings and arrangement. Our DFT code then relaxed all but the semiconductor's middle in r²SCAN (PAW, 480 eV). A barrier joins r²SCAN's Fermi level to the bulk's HSE06 band edges through the electrostatic potential in that middle, with spin–orbit coupling in the valence edge. It is the named face's, and the interface energy is the mean of that face's and the opposite one's. The interface energy is against the bulk semiconductor and the strained contact, whose strain energy is the learned potential's, at the chemical potentials given, which are in the middle of any range that is left free, and against the pure element for any added atoms. That with no reservoir has each cell at the potentials that favour it least, of those that the two crystals allow. A relaxation has settled once its forces are under 0.12 eV/Å and the next step promises under 0.03 eV, or once they are under 0.35 eV/Å and two steps have gained under 0.03 eV.", "check_against_measurements": {"summary": "This method failed its comparison with measurements on such contacts. Against published electron barriers of 13 contacts on GaN and AlN, it was 1.16 eV off (root mean square), though studies of n-type and p-type layers differ by more than that among themselves. Within one study, the difference between two contacts was 1.00 eV off, which is worse than the 0.42 eV of predicting none. AlGaN₂, BN, most compounds and interface energies are unchecked. That comparison came before the search was made to favour stoichiometric faces, and a rerun of most of its cases was still worse than predicting none. The calculated gaps of GaN and AlN are 3.15 and 5.61 eV, against a measured 3.43 (Liu et al., MRS Proceedings) and 6.02 (Physical Review B 82, 075208, 2010). So these values are this method's, and aren't known to be a real contact's.", "properties": {}}, "notes": ["on this polar face the barrier is rough, as the potential's slope in the semiconductor's middle is followed in a straight line to the face", "every interface is clean and at 0 K; the search lets the outer 3 to 4 Å of each crystal mix, which for a reactive metal can take up most or all of the contact, as that may be only 11 Å thick", "the search is short and can miss the lowest arrangement, and the barriers have no image lowering or band bending", "the k-mesh is shifted to leave out the zone's centre, so states at a band's very edge aren't sampled; a negative barrier means that the Fermi level lies in the band, and its size is rough", "VASP supplied the band edges' small steps from the k-mesh to the true extrema, and the spin–orbit shift", "in choosing the cells, any more or less N than a stoichiometric face has was priced at whichever end of the semiconductor's range of chemical potentials favours it least", "the search could add or remove outer atoms, so the element that meets the contact needn't be the one that usually ends this face"], "caution": "Some of these results are doubtful; see the notes after them.", "electron_barrier_eV": 0.82, "hole_barrier_eV": 2.33, "hse06_band_gap_eV": 3.15, "interface_energy_J_per_m2": -0.06, "interface_energy_with_no_reservoir_J_per_m2": 1.61, "values_are": "means over the cells", "cells_without_a_result": 0, "barrier_standard_error_eV": 0.19, "barrier_standard_error_is": "from the 0.27 eV by which such a contact's cells usually scatter", "chemical_potentials_against_the_elements_eV": {"Ga": -0.65, "N": -0.65, "Ti": -0.94, "Ir": -0.94}, "cells": [{"contact_face": "(001)", "contact_strains_percent": [-4.6, -5.6], "area_angstrom2": 61.6, "formula": "Ga56Ir32N66Ti39", "electron_barrier_eV": 0.95, "hole_barrier_eV": 2.2, "interface_energy_J_per_m2": -0.61, "rough_electron_barrier_at_the_opposite_face_eV": 0.72, "k_mesh": [6, 2, 1], "largest_force_eV_per_angstrom": 0.079, "relaxation_settled": true, "thickest_mixed_layer_angstrom": 0.0, "contact_atoms": 71, "contact_atoms_over_3.6_angstrom_from_the_semiconductors": 42, "structure_from_the_learned_potential": {"lattice_angstrom": [[0.0, 5.523, 0.0], [-11.159, -2.761, 0.0], [-1.928, 1.602, 38.566]], "species": ["Ir", "Ir", "Ir", "Ir", "Ir", "Ir", "Ir", "Ir", "Ti", "Ti", "Ti", "Ti", "Ti", "N", "N", "Ti", "Ti", "N", "N", "N", "N", "N", "N", "N", "Ga", "Ga", "Ga", "Ga", "Ga", "Ga", "Ga", "N", "N", "N", "N", "N", "N", "N", "Ga", "Ga", "Ga", "Ga", "Ga", "Ga", "Ga", "N", "N", "N", "N", "N", "N", "N", "Ga", "Ga", "Ga", "Ga", "Ga", "Ga", "Ga", "N", "N", "N", "N", "N", "N", "N", "Ga", "Ga", "Ga", "Ga", "Ga", "Ga", "Ga", "N", "N", "N", "N", "N", "N", "N", "Ga", "Ga", "Ga", "Ga", "Ga", "Ga", "Ga", "N", "N", "N", "N", "N", "N", "N", "Ga", "Ga", "Ga", "Ga", "Ga", "Ga", "Ga", "N", "N", "N", "N", "N", "N", "N", "Ga", "Ga", "Ga", "Ga", "Ga", "Ga", "Ga", "Ga", "Ga", "N", "N", "N", "Ga", "N", "N", "Ga", "N", "Ga", "Ga", "Ga", "N", "N", "N", "N", "Ti", "N", "N", "N", "N", "N", "Ti", "Ti", "Ti", "Ti", "Ti", "Ti", "Ti", "Ir", "Ir", "Ir", "Ir", "Ir", "Ir", "Ir", "Ir", "Ti", "Ti", "Ti", "Ti", "Ti", "Ti", "Ti", "Ti", "Ir", "Ir", "Ir", "Ir", "Ir", "Ir", "Ir", "Ir", "Ti", "Ti", "Ti", "Ti", "Ti", "Ti", "Ti", "Ti", "Ir", "Ir", "Ir", "Ir", "Ir", "Ir", "Ir", "Ir", "Ti", "Ti", "Ti", "Ti", "Ti", "Ti", "Ti", "Ti"], "cartesian_positions_angstrom": [[-3.794, 4.129, -14.769], [-0.979, 1.37, -14.754], [-3.787, 1.357, -14.66], [-0.984, 4.123, -14.638], [-6.593, 1.283, -14.481], [-9.342, 1.286, -14.473], [-6.615, -1.48, -14.476], [-9.322, -1.481, -14.466], [-7.964, 2.632, -12.834], [-10.356, -0.15, -12.682], [-5.581, -0.154, -12.684], [-4.905, 2.615, -12.671], [-11.024, 2.623, -12.665], [-0.942, 1.439, -12.697], [-3.836, 4.2, -12.71], [-2.079, 3.022, -12.601], [-2.703, 0.264, -12.61], [-7.968, 2.708, -10.802], [-9.611, -0.038, -10.798], [-6.324, -0.038, -10.8], [-11.117, 2.736, -10.65], [-4.817, 2.735, -10.656], [-1.64, 2.857, -10.613], [-3.135, 0.092, -10.618], [-7.968, -0.947, -10.184], [-9.54, 1.791, -10.062], [-6.394, 1.791, -10.064], [-0.048, 1.837, -10.018], [-4.727, -0.926, -10.021], [-3.205, 1.89, -9.961], [-1.57, 4.654, -9.957], [-7.968, -0.93, -8.204], [-9.552, 1.826, -8.128], [-6.385, 1.826, -8.13], [-4.777, -0.916, -8.095], [-11.16, -0.916, -8.093], [-1.587, 4.622, -8.043], [-3.191, 1.86, -8.046], [-7.968, 2.767, -7.485], [-9.544, -0.012, -7.475], [-6.392, -0.011, -7.477], [-11.135, 2.764, -7.442], [-4.802, 2.764, -7.443], [-1.587, 2.773, -7.422], [-3.192, 0.012, -7.422], [-9.556, -0.003, -5.529], [-6.384, -0.002, -5.53], [-7.97, 2.764, -5.536], [-3.192, 0.0, -5.491], [-4.791, 2.763, -5.507], [0.011, 0.002, -5.506], [-1.59, 2.762, -5.491], [0.01, 1.843, -4.861], [-7.969, -0.924, -4.866], [-9.557, 1.838, -4.868], [-4.79, -0.918, -4.861], [-6.382, 1.839, -4.868], [-1.589, 4.607, -4.858], [-3.191, 1.845, -4.858], [0.0, 1.841, -2.917], [-7.971, -0.92, -2.917], [-9.565, 1.841, -2.917], [-4.783, -0.92, -2.917], [-6.377, 1.841, -2.917], [-1.594, 4.602, -2.917], [-3.188, 1.841, -2.917], [-9.565, 0.0, -2.277], [-6.377, 0.0, -2.277], [-7.971, 2.761, -2.277], [-3.188, 0.0, -2.277], [-4.783, 2.761, -2.277], [0.0, 0.0, -2.277], [-1.594, 2.761, -2.277], [-9.565, 0.0, -0.32], [-6.377, 0.0, -0.32], [-7.971, 2.761, -0.32], [-3.188, 0.0, -0.32], [-4.783, 2.761, -0.32], [0.0, 0.0, -0.32], [-1.594, 2.761, -0.32], [0.0, 1.841, 0.32], [-7.971, -0.92, 0.32], [-9.565, 1.841, 0.32], [-4.783, -0.92, 0.32], [-6.377, 1.841, 0.32], [-1.594, 4.602, 0.32], [-3.188, 1.841, 0.32], [0.0, 1.841, 2.277], [-7.971, -0.92, 2.277], [-9.565, 1.841, 2.277], [-4.783, -0.92, 2.277], [-6.377, 1.841, 2.277], [-1.594, 4.602, 2.277], [-3.188, 1.841, 2.277], [-9.565, 0.0, 2.917], [-6.377, 0.0, 2.917], [-7.971, 2.761, 2.917], [-3.188, 0.0, 2.917], [-4.783, 2.761, 2.917], [0.0, 0.0, 2.917], [-1.594, 2.761, 2.917], [-9.575, -0.002, 4.915], [-6.39, -0.016, 4.882], [-7.967, 2.736, 4.892], [-3.188, 0.001, 4.892], [-4.743, 2.789, 4.828], [-0.008, -0.009, 4.907], [-1.602, 2.764, 4.9], [-0.02, 1.834, 5.497], [-7.979, -0.955, 5.486], [-9.562, 1.85, 5.533], [-4.784, -0.913, 5.488], [-6.328, 1.85, 5.567], [-1.61, 4.604, 5.531], [-3.203, 1.834, 5.491], [-9.645, 0.003, 8.034], [-1.746, 2.748, 8.063], [-8.033, -0.945, 7.515], [-0.095, 1.85, 7.495], [-3.342, 1.822, 7.492], [-6.456, 0.08, 7.905], [-9.637, 1.86, 7.555], [-1.679, 4.599, 7.531], [-5.169, 2.59, 7.688], [-4.884, -0.958, 7.545], [-8.153, 2.812, 8.381], [-11.267, -2.74, 8.207], [-3.275, -0.004, 8.227], [-6.578, 1.739, 8.812], [-11.298, -2.602, 10.159], [-8.502, 2.997, 10.321], [-3.019, 0.149, 10.172], [-7.081, 1.56, 10.855], [-8.536, 0.179, 10.731], [-2.908, 2.924, 10.737], [-11.312, 0.182, 10.759], [-5.721, 0.135, 10.971], [-5.671, 2.946, 11.071], [-1.539, 4.34, 10.971], [-1.536, 1.516, 10.94], [-9.912, 1.59, 11.028], [-9.923, -1.218, 11.005], [-4.275, 4.323, 11.199], [-4.27, 1.52, 11.168], [-7.151, -1.224, 11.243], [-11.31, -2.584, 13.013], [-11.301, 0.178, 13.01], [-8.517, 0.192, 13.049], [-2.881, 0.177, 13.07], [-2.894, 2.926, 13.085], [-8.544, 2.919, 13.068], [-5.718, 0.186, 13.174], [-5.742, 2.923, 13.217], [-4.281, 4.312, 14.833], [-7.181, -1.196, 14.874], [-9.92, -1.183, 14.835], [-1.458, 1.572, 14.889], [-4.273, 1.559, 14.864], [-7.182, 1.546, 14.9], [-9.938, 1.544, 14.876], [-1.464, 4.301, 14.882], [-2.924, 2.936, 16.695], [-5.703, 2.936, 16.642], [-8.509, 2.934, 16.735], [-11.289, -2.591, 16.743], [-2.929, 0.17, 16.677], [-5.709, 0.169, 16.644], [-8.514, 0.166, 16.754], [-11.289, 0.168, 16.77], [-4.336, 4.332, 18.552], [-7.039, -1.21, 18.518], [-9.884, -1.217, 18.544], [-1.586, 1.549, 18.523], [-4.342, 1.568, 18.548], [-7.043, 1.554, 18.514], [-9.882, 1.55, 18.548], [-1.579, 4.318, 18.529], [-2.906, 2.944, 20.38], [-5.726, 2.949, 20.419], [-8.497, 2.924, 20.318], [-11.292, -2.598, 20.311], [-2.908, 0.188, 20.394], [-5.728, 0.184, 20.411], [-8.496, 0.156, 20.318], [-11.294, 0.155, 20.307], [-4.304, 4.355, 22.139], [-7.201, -1.214, 22.228], [-9.901, -1.242, 22.163], [-1.434, 1.548, 22.222], [-4.302, 1.595, 22.14], [-7.2, 1.552, 22.174], [-9.902, 1.519, 22.175], [-1.435, 4.311, 22.17]]}, "structure_relaxed_in_r2scan": {"lattice_angstrom": [[0.0, 5.523, 0.0], [-11.159, -2.761, 0.0], [-1.819, 1.436, 38.432]], "species": ["Ir", "Ir", "Ir", "Ir", "Ir", "Ir", "Ir", "Ir", "Ti", "Ti", "Ti", "Ti", "Ti", "N", "N", "Ti", "Ti", "N", "N", "N", "N", "N", "N", "N", "Ga", "Ga", "Ga", "Ga", "Ga", "Ga", "Ga", "N", "N", "N", "N", "N", "N", "N", "Ga", "Ga", "Ga", "Ga", "Ga", "Ga", "Ga", "N", "N", "N", "N", "N", "N", "N", "Ga", "Ga", "Ga", "Ga", "Ga", "Ga", "Ga", "N", "N", "N", "N", "N", "N", "N", "Ga", "Ga", "Ga", "Ga", "Ga", "Ga", "Ga", "N", "N", "N", "N", "N", "N", "N", "Ga", "Ga", "Ga", "Ga", "Ga", "Ga", "Ga", "N", "N", "N", "N", "N", "N", "N", "Ga", "Ga", "Ga", "Ga", "Ga", "Ga", "Ga", "N", "N", "N", "N", "N", "N", "N", "Ga", "Ga", "Ga", "Ga", "Ga", "Ga", "Ga", "Ga", "Ga", "N", "N", "N", "Ga", "N", "N", "Ga", "N", "Ga", "Ga", "Ga", "N", "N", "N", "N", "Ti", "N", "N", "N", "N", "N", "Ti", "Ti", "Ti", "Ti", "Ti", "Ti", "Ti", "Ir", "Ir", "Ir", "Ir", "Ir", "Ir", "Ir", "Ir", "Ti", "Ti", "Ti", "Ti", "Ti", "Ti", "Ti", "Ti", "Ir", "Ir", "Ir", "Ir", "Ir", "Ir", "Ir", "Ir", "Ti", "Ti", "Ti", "Ti", "Ti", "Ti", "Ti", "Ti", "Ir", "Ir", "Ir", "Ir", "Ir", "Ir", "Ir", "Ir", "Ti", "Ti", "Ti", "Ti", "Ti", "Ti", "Ti", "Ti"], "cartesian_positions_angstrom": [[-3.791, 4.227, -14.729], [-0.995, 1.465, -14.738], [-3.81, 1.458, -14.392], [-0.977, 4.215, -14.399], [-6.598, 1.371, -14.513], [-9.345, 1.369, -14.513], [-6.616, -1.384, -14.466], [-9.326, -1.384, -14.465], [-7.972, 2.694, -12.849], [-10.386, -0.059, -12.711], [-5.56, -0.054, -12.711], [-5.044, 2.76, -12.643], [-10.9, 2.756, -12.651], [-0.904, 1.498, -12.663], [-3.883, 4.261, -12.655], [-2.216, 2.934, -12.646], [-2.568, 0.173, -12.649], [-7.971, 2.72, -10.81], [-9.629, -0.033, -10.801], [-6.313, -0.032, -10.8], [-11.128, 2.725, -10.642], [-4.814, 2.725, -10.636], [-1.668, 2.85, -10.605], [-3.113, 0.089, -10.604], [-7.971, -0.933, -10.211], [-9.542, 1.792, -10.079], [-6.401, 1.792, -10.076], [-0.07, 1.838, -10.043], [-4.712, -0.922, -10.042], [-3.205, 1.876, -9.954], [-1.577, 4.637, -9.956], [-7.971, -0.927, -8.201], [-9.553, 1.828, -8.125], [-6.389, 1.828, -8.123], [-4.776, -0.918, -8.092], [-11.165, -0.918, -8.092], [-1.586, 4.617, -8.022], [-3.196, 1.856, -8.02], [-7.971, 2.769, -7.496], [-9.549, -0.012, -7.49], [-6.393, -0.013, -7.49], [-11.137, 2.764, -7.45], [-4.805, 2.765, -7.45], [-1.589, 2.768, -7.423], [-3.193, 0.007, -7.423], [-9.557, -0.002, -5.529], [-6.385, -0.002, -5.528], [-7.971, 2.767, -5.534], [-3.193, -0.001, -5.481], [-4.795, 2.762, -5.501], [0.012, 0.001, -5.501], [-1.589, 2.76, -5.481], [0.01, 1.842, -4.866], [-7.971, -0.922, -4.873], [-9.557, 1.838, -4.874], [-4.792, -0.919, -4.866], [-6.386, 1.838, -4.874], [-1.589, 4.606, -4.863], [-3.193, 1.845, -4.863], [0.0, 1.841, -2.917], [-7.971, -0.92, -2.917], [-9.565, 1.841, -2.917], [-4.783, -0.92, -2.917], [-6.377, 1.841, -2.917], [-1.594, 4.602, -2.917], [-3.188, 1.841, -2.917], [-9.565, 0.0, -2.277], [-6.377, 0.0, -2.277], [-7.971, 2.761, -2.277], [-3.188, 0.0, -2.277], [-4.783, 2.761, -2.277], [0.0, 0.0, -2.277], [-1.594, 2.761, -2.277], [-9.565, 0.0, -0.32], [-6.377, 0.0, -0.32], [-7.971, 2.761, -0.32], [-3.188, 0.0, -0.32], [-4.783, 2.761, -0.32], [0.0, 0.0, -0.32], [-1.594, 2.761, -0.32], [0.0, 1.841, 0.32], [-7.971, -0.92, 0.32], [-9.565, 1.841, 0.32], [-4.783, -0.92, 0.32], [-6.377, 1.841, 0.32], [-1.594, 4.602, 0.32], [-3.188, 1.841, 0.32], [0.0, 1.841, 2.277], [-7.971, -0.92, 2.277], [-9.565, 1.841, 2.277], [-4.783, -0.92, 2.277], [-6.377, 1.841, 2.277], [-1.594, 4.602, 2.277], [-3.188, 1.841, 2.277], [-9.565, 0.0, 2.917], [-6.377, 0.0, 2.917], [-7.971, 2.761, 2.917], [-3.188, 0.0, 2.917], [-4.783, 2.761, 2.917], [0.0, 0.0, 2.917], [-1.594, 2.761, 2.917], [-9.558, -0.002, 4.87], [-6.373, -0.003, 4.872], [-7.984, 2.77, 4.872], [-3.184, 0.009, 4.872], [-4.797, 2.759, 4.871], [-0.003, -0.0, 4.863], [-1.608, 2.759, 4.868], [-0.005, 1.845, 5.494], [-7.964, -0.915, 5.529], [-9.575, 1.837, 5.506], [-4.769, -0.922, 5.497], [-6.4, 1.84, 5.496], [-1.593, 4.598, 5.504], [-3.204, 1.848, 5.527], [-9.579, -0.017, 8.148], [-1.598, 2.748, 8.157], [-7.925, -0.906, 7.504], [-0.009, 1.84, 7.428], [-3.248, 1.856, 7.499], [-6.29, 0.014, 8.1], [-9.587, 1.831, 7.456], [-1.587, 4.594, 7.451], [-4.879, 2.777, 8.1], [-4.735, -0.928, 7.442], [-8.028, 2.767, 8.114], [-11.168, -2.752, 8.093], [-3.147, 0.006, 8.111], [-6.436, 1.838, 7.448], [-11.169, -2.702, 10.056], [-8.274, 2.819, 10.092], [-2.904, 0.057, 10.078], [-6.939, 1.469, 10.894], [-8.341, 0.069, 10.809], [-2.84, 2.829, 10.857], [-11.174, 0.068, 10.759], [-5.744, 0.078, 10.041], [-5.423, 2.838, 10.045], [-1.428, 4.229, 10.865], [-1.431, 1.431, 10.825], [-9.759, 1.463, 10.858], [-9.753, -1.326, 10.813], [-4.236, 4.237, 10.908], [-4.247, 1.429, 10.891], [-6.925, -1.327, 10.88], [-11.175, -2.696, 12.86], [-11.17, 0.056, 12.913], [-8.355, 0.062, 12.94], [-2.783, 0.073, 12.948], [-2.834, 2.826, 12.981], [-8.412, 2.832, 12.912], [-5.558, 0.074, 12.935], [-5.649, 2.835, 12.947], [-4.197, 4.219, 14.679], [-7.027, -1.305, 14.718], [-9.784, -1.312, 14.679], [-1.375, 1.454, 14.678], [-4.204, 1.451, 14.693], [-7.034, 1.459, 14.694], [-9.79, 1.446, 14.665], [-1.374, 4.224, 14.651], [-2.806, 2.843, 16.488], [-5.59, 2.842, 16.513], [-8.391, 2.834, 16.567], [-11.182, -2.689, 16.556], [-2.815, 0.078, 16.517], [-5.604, 0.081, 16.482], [-8.397, 0.08, 16.574], [-11.183, 0.08, 16.566], [-4.212, 4.232, 18.377], [-6.952, -1.281, 18.349], [-9.794, -1.312, 18.35], [-1.462, 1.47, 18.352], [-4.202, 1.472, 18.372], [-6.945, 1.461, 18.356], [-9.796, 1.426, 18.394], [-1.474, 4.214, 18.363], [-2.808, 2.85, 20.218], [-5.604, 2.863, 20.251], [-8.388, 2.837, 20.129], [-11.194, -2.689, 20.14], [-2.82, 0.097, 20.258], [-5.62, 0.097, 20.217], [-8.39, 0.075, 20.186], [-11.196, 0.07, 20.195], [-4.245, 4.263, 22.045], [-7.068, -1.308, 22.116], [-9.789, -1.337, 21.966], [-1.353, 1.447, 22.121], [-4.186, 1.501, 22.05], [-7.021, 1.481, 22.014], [-9.787, 1.438, 22.026], [-1.397, 4.24, 22.014]]}}, {"contact_face": "(101)", "contact_strains_percent": [5.3, -5.6], "area_angstrom2": 26.4, "formula": "Ga22Ir10N26Ti13", "electron_barrier_eV": 0.69, "hole_barrier_eV": 2.47, "interface_energy_J_per_m2": 0.48, "rough_electron_barrier_at_the_opposite_face_eV": 0.07, "depth_of_the_deepest_atom_whose_bonding_differs_from_the_bulks_angstrom": 5.2, "k_mesh": [6, 6, 1], "largest_force_eV_per_angstrom": 0.113, "relaxation_settled": true, "thickest_mixed_layer_angstrom": 0.8, "contact_atoms": 23, "contact_atoms_over_3.6_angstrom_from_the_semiconductors": 12, "structure_from_the_learned_potential": {"lattice_angstrom": [[0.0, 5.523, 0.0], [-4.783, -2.761, 0.0], [-1.106, -1.622, 34.389]], "species": ["Ir", "Ir", "Ti", "Ti", "N", "N", "N", "Ti", "Ti", "Ga", "N", "N", "N", "Ga", "Ga", "Ga", "N", "N", "N", "Ga", "Ga", "Ga", "N", "N", "N", "Ga", "Ga", "Ga", "N", "N", "N", "Ga", "Ga", "Ga", "N", "N", "N", "Ga", "Ga", "Ga", "N", "N", "N", "Ga", "Ga", "Ga", "Ga", "N", "N", "N", "Ga", "Ga", "Ti", "N", "N", "Ti", "Ti", "Ir", "Ir", "Ir", "Ti", "Ti", "Ir", "Ti", "Ti", "Ir", "Ir", "Ti", "Ti", "Ir", "Ir"], "cartesian_positions_angstrom": [[-3.488, 2.7, -12.942], [-0.994, 3.895, -12.953], [-1.199, 1.143, -12.66], [-3.56, -0.209, -12.466], [-3.249, -1.735, -10.734], [-4.714, 0.809, -10.711], [-1.551, 0.935, -10.634], [-1.552, 4.576, -10.202], [-3.182, 1.882, -10.208], [-0.006, 1.829, -9.896], [-3.189, 1.853, -8.172], [-1.585, 4.593, -8.172], [0.0, 1.837, -8.009], [-3.165, 0.013, -7.452], [-1.61, 2.77, -7.434], [0.002, 5.5, -7.434], [-3.178, 0.005, -5.523], [0.001, -0.009, -5.512], [-1.6, 2.766, -5.513], [0.004, 1.842, -4.864], [-1.594, -0.919, -4.85], [-3.186, 1.84, -4.85], [0.0, 1.841, -2.917], [-1.594, -0.92, -2.917], [-3.188, 1.841, -2.917], [-3.188, 0.0, -2.277], [0.0, 0.0, -2.277], [-1.594, 2.761, -2.277], [-3.188, 0.0, -0.32], [0.0, 0.0, -0.32], [-1.594, 2.761, -0.32], [0.0, 1.841, 0.32], [-1.594, -0.92, 0.32], [-3.188, 1.841, 0.32], [0.0, 1.841, 2.277], [-1.594, -0.92, 2.277], [-3.188, 1.841, 2.277], [-3.188, 0.0, 2.917], [0.0, 0.0, 2.917], [-1.594, 2.761, 2.917], [-3.202, -0.028, 4.869], [0.003, -0.001, 4.89], [-1.586, 2.783, 4.877], [-0.026, 1.821, 5.516], [-1.587, -0.89, 5.517], [-3.18, 1.83, 5.567], [-1.958, 2.789, 7.798], [-1.743, 4.726, 7.557], [-0.158, 1.95, 7.56], [-3.395, 2.033, 8.961], [-5.094, 2.975, 8.571], [-3.374, 0.399, 7.709], [-2.744, 1.276, 10.624], [-0.983, 0.628, 10.347], [-3.681, -0.199, 11.458], [-4.858, -1.636, 11.928], [-2.216, -0.629, 12.774], [-4.662, 1.139, 12.79], [-2.254, 2.396, 12.814], [-5.616, -2.694, 14.92], [-5.57, -0.042, 14.888], [-3.251, 1.393, 14.933], [-3.22, -1.381, 14.98], [-4.381, -2.171, 17.228], [-1.974, -0.776, 17.179], [-4.328, 0.516, 17.117], [-1.943, 1.929, 17.104], [-3.349, 1.621, 19.355], [-0.969, 3.016, 19.359], [-3.406, -1.079, 19.517], [-0.976, 0.288, 19.506]]}, "structure_relaxed_in_r2scan": {"lattice_angstrom": [[0.0, 5.523, 0.0], [-4.783, -2.761, 0.0], [-1.321, -1.6, 34.238]], "species": ["Ir", "Ir", "Ti", "Ti", "N", "N", "N", "Ti", "Ti", "Ga", "N", "N", "N", "Ga", "Ga", "Ga", "N", "N", "N", "Ga", "Ga", "Ga", "N", "N", "N", "Ga", "Ga", "Ga", "N", "N", "N", "Ga", "Ga", "Ga", "N", "N", "N", "Ga", "Ga", "Ga", "N", "N", "N", "Ga", "Ga", "Ga", "Ga", "N", "N", "N", "Ga", "Ga", "Ti", "N", "N", "Ti", "Ti", "Ir", "Ir", "Ir", "Ti", "Ti", "Ir", "Ti", "Ti", "Ir", "Ir", "Ti", "Ti", "Ir", "Ir"], "cartesian_positions_angstrom": [[-3.284, 2.83, -12.847], [-0.78, 4.013, -12.856], [-0.945, 1.266, -12.617], [-3.305, -0.066, -12.298], [-3.277, -1.735, -10.748], [-4.732, 0.818, -10.714], [-1.594, 0.918, -10.676], [-1.543, 4.55, -10.211], [-3.192, 1.918, -10.213], [-0.056, 1.818, -9.928], [-3.193, 1.85, -8.139], [-1.591, 4.594, -8.14], [-0.007, 1.836, -8.023], [-3.171, 0.011, -7.472], [-1.617, 2.771, -7.449], [-0.002, 5.498, -7.449], [-3.185, 0.002, -5.515], [-0.002, -0.007, -5.501], [-1.601, 2.763, -5.501], [0.0, 1.841, -4.875], [-1.598, -0.92, -4.863], [-3.19, 1.838, -4.864], [0.0, 1.841, -2.917], [-1.594, -0.92, -2.917], [-3.188, 1.841, -2.917], [-3.188, 0.0, -2.277], [0.0, 0.0, -2.277], [-1.594, 2.761, -2.277], [-3.188, 0.0, -0.32], [0.0, 0.0, -0.32], [-1.594, 2.761, -0.32], [0.0, 1.841, 0.32], [-1.594, -0.92, 0.32], [-3.188, 1.841, 0.32], [0.0, 1.841, 2.277], [-1.594, -0.92, 2.277], [-3.188, 1.841, 2.277], [-3.188, 0.0, 2.917], [0.0, 0.0, 2.917], [-1.594, 2.761, 2.917], [-3.194, -0.048, 4.831], [0.008, 0.014, 4.887], [-1.592, 2.783, 4.888], [-0.018, 1.845, 5.535], [-1.579, -0.882, 5.523], [-3.187, 1.809, 5.553], [-1.751, 2.984, 8.02], [-1.655, 4.834, 7.556], [-0.085, 2.063, 7.569], [-3.256, 2.154, 8.905], [-4.971, 3.094, 8.577], [-3.277, 0.525, 7.671], [-2.671, 1.301, 10.618], [-0.915, 0.677, 10.306], [-3.622, -0.163, 11.436], [-4.775, -1.628, 11.918], [-2.153, -0.615, 12.756], [-4.607, 1.136, 12.752], [-2.185, 2.379, 12.771], [-5.568, -2.638, 14.881], [-5.516, 0.027, 14.858], [-3.189, 1.417, 14.895], [-3.152, -1.366, 14.944], [-4.313, -2.123, 17.228], [-1.915, -0.712, 17.154], [-4.25, 0.509, 17.041], [-1.894, 1.983, 17.044], [-3.352, 1.707, 19.277], [-1.017, 3.175, 19.278], [-3.437, -0.934, 19.504], [-0.981, 0.443, 19.462]]}}], "notes_on_the_results": {"notes": ["in cell 1 one or more of the contact's atoms have at least four N neighbours, as in their nitride, which the mixed layer's thickness can miss; the barrier is that of this reacted interface", "in cells 1 and 2 the two interfaces together hold much more N than the semiconductor's formula gives, as the search could add and remove atoms; a real contact with less N to draw on could have another barrier", "a negative interface energy may mean that the two crystals gain by reacting, or may come from where a free chemical potential was put in its range. The barrier is that of the arrangements found, and another search could give a different one", "the search could add or remove atoms at the chemical potentials given, as if from a reservoir, and the interface energy includes what that gained; had the two crystals been their only source, with pure elements left over, the same cells would give 1.61 J/m², or less if those elements reacted in turn"]}, "run_times": ["structure search with the learned potential PET-MAD, 4 runs (71 to 200 atoms): 411 to 855 s each on 16 vCPUs (AMD EPYC).", "r²SCAN relaxation in our DFT code, 2 runs (71 to 193 atoms): 156 to 1,840 s each on 16 vCPUs (AMD EPYC).", "r²SCAN single point in our DFT code (193 atoms): 1,666 s on 16 vCPUs (AMD EPYC).", "r²SCAN single point in our DFT code (71 atoms): 55 s on 16 vCPUs (AMD EPYC)."]}